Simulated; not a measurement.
{"material": "amorphous Ta₄₄Si₃₁Hf₂₅ oxide", "nominal_atomic_percent": {"Hf": 7.76, "O": 68.94, "Si": 9.63, "Ta": 13.66}, "how_its_cells_were_made": "The learned potential PET-MAD-S 1.6 cooled 6 melts of about 102 atoms (starting temperature 4200 to 4500 K) at 92 to 99 K/ps, with its pressure corrected to DFT's, to 45% of their starting temperature, and then to 300 K in a few ps. VASP, in r²SCAN+rVV10 without spin, then relaxed each glass's atoms and volume at 0 K. Springs kept the hot anions from pairing. So fast a quench leaves more disorder than a real glass has, and the composition may really crystallise or unmix.", "cell": "Number 2 of 6. One cell's values scatter about the glass's.", "atoms_in_the_cell": {"Hf": 8, "O": 71, "Si": 10, "Ta": 14}, "structure": {"method": "A learned potential's quench, last relaxed in r²SCAN+rVV10 by our DFT code.", "cubic_cell_side_angstrom": 11.336, "positions_angstrom": {"Hf": [[9.38, 9.41, 6.65], [10.32, 1.83, 4.71], [2.75, 1.12, 3.41], [0.98, 7.61, 5.15], [1.62, 1.91, 6.49], [5.87, 5.03, 8.32], [7.9, 7.67, 9.3], [4.96, 7.83, 10.96]], "O": [[10.1, 4.31, 10.95], [5.23, 5.28, 6.5], [7.58, 9.49, 7.97], [10.11, 8.84, 2.3], [7.83, 2.24, 0.7], [1.77, 11.26, 1.86], [11.32, 0.98, 6.24], [2.77, 0.94, 10.94], [5.9, 6.75, 9.4], [3.68, 8.78, 9.43], [4.37, 4.12, 9.19], [3.75, 10.69, 3.41], [10.18, 0.89, 0.66], [1.1, 4.84, 10.0], [8.06, 4.86, 5.54], [0.81, 2.56, 1.16], [9.54, 7.71, 7.8], [1.44, 4.23, 2.98], [6.61, 9.02, 10.34], [0.23, 3.43, 5.51], [6.54, 5.31, 3.02], [0.75, 7.83, 9.48], [0.86, 1.73, 3.56], [10.35, 10.37, 8.05], [1.23, 8.48, 1.45], [2.8, 2.85, 4.88], [10.1, 0.05, 3.77], [10.61, 6.01, 5.55], [9.41, 8.92, 10.2], [3.89, 4.92, 3.7], [5.65, 7.09, 4.66], [0.35, 7.0, 3.37], [7.08, 3.33, 7.33], [1.16, 3.53, 7.83], [8.02, 0.06, 10.67], [0.36, 1.99, 9.92], [3.75, 1.93, 1.97], [5.37, 9.73, 5.15], [3.12, 3.53, 0.06], [8.24, 10.05, 5.0], [8.11, 11.22, 1.92], [1.98, 5.44, 5.3], [8.15, 7.63, 5.73], [0.46, 10.52, 10.84], [8.53, 2.18, 5.47], [10.34, 4.98, 7.88], [7.39, 0.94, 8.29], [6.13, 3.31, 4.86], [10.77, 6.61, 0.89], [6.22, 4.36, 0.61], [7.02, 3.28, 9.73], [3.98, 9.09, 1.01], [5.11, 11.15, 9.51], [10.91, 8.9, 5.52], [2.65, 1.21, 8.08], [5.29, 1.98, 11.22], [2.63, 8.51, 6.38], [8.49, 5.45, 1.47], [2.57, 0.3, 5.39], [3.59, 6.37, 11.25], [1.02, 6.81, 7.12], [10.21, 3.13, 3.09], [9.39, 2.7, 8.73], [7.77, 5.88, 8.04], [2.37, 8.79, 3.99], [8.74, 6.41, 10.47], [7.37, 8.79, 2.99], [1.67, 9.97, 8.5], [6.21, 6.94, 0.91], [4.03, 10.47, 7.16], [3.07, 6.29, 8.63]], "Si": [[7.48, 3.34, 5.72], [0.4, 3.04, 2.64], [3.74, 2.08, 0.36], [8.58, 0.8, 0.66], [11.25, 7.68, 2.0], [6.87, 5.59, 1.48], [7.83, 2.46, 8.54], [6.58, 2.95, 11.29], [9.56, 5.71, 0.3], [2.47, 4.33, 4.21]], "Ta": [[10.99, 3.69, 9.41], [3.5, 9.96, 5.36], [8.97, 10.09, 3.13], [2.62, 9.56, 2.13], [5.5, 5.14, 4.58], [6.91, 10.69, 9.33], [0.55, 4.94, 6.64], [11.02, 9.42, 9.53], [2.27, 7.93, 8.32], [0.73, 0.97, 0.12], [3.0, 4.99, 10.18], [3.3, 10.95, 8.79], [6.78, 8.56, 4.69], [9.03, 6.15, 6.65]]}}, "density": {"method": "The volume that VASP's r²SCAN+rVV10 gave after the learned potential's quench.", "known_error": "It was 4% from the measured density (root mean square) in 45 oxide glasses and dense films.", "g_per_cm3": 6.13}, "thermal_conductivity": {"method": "Calculated by the harmonic theory of Allen and Feldman, in r²SCAN+rVV10 without spin, by our plane-wave PAW DFT code. That relaxed the cell's atoms again at its volume, to 0.003 eV/Å, and found its force constants by perturbation theory, at 500 eV and Γ. They were interpolated to 4×4×4 wavevectors, with the long-ranged forces of the Born charges. A mode's diffusivity sums its couplings to the others by the heat flux, and we gave that sum's delta function a Gaussian's standard deviation of 1.2 meV, which is four spacings of the lower half of the modes. The modes have Bose–Einstein statistics, and the structure is frozen at every temperature. Anharmonicity, the long free paths of sound waves, any electrons' heat and a film's interfaces are left out.", "known_error": "It usually reads low, and it failed its check on films. For about 55 bulk oxide glasses at room temperature, it gave a median 0.8 of the measured value, and 0.65 to 1.1 for eight in ten. About a quarter of those were measured as diffusivities, which we multiplied by our own heat capacities. For 19 oxide and nitride films the median was 0.8 too, but that range was 0.5 to 1.6, and it predicted the changes between one laboratory's films no better than assuming none. In–Zn and In–Ga–Zn oxides read 0.45 to 0.75, and no oxide of Hf or Zr could be checked. Other temperatures are nearly unchecked, and the cold values can be much lower still, as Si₃N₄'s was at 100 K.", "at_300_k_w_per_m_k": 0.602, "along_x_y_and_z_at_300_k_w_per_m_k": [0.574, 0.614, 0.617], "by_temperature_w_per_m_k": {"100 K": 0.323, "150 K": 0.427, "200 K": 0.502, "250 K": 0.559, "300 K": 0.602, "400 K": 0.661, "500 K": 0.697, "600 K": 0.72}}, "dielectric_response": {"method": "Perturbation theory in r²SCAN+rVV10 by our DFT code, on a shifted 2×2×2 mesh, with the ions' part from the harmonic modes at Γ. One soft mode can dominate that part in a cell.", "known_error": "These weren't themselves checked against measurements. In 356 oxide cells both constants were a median 2% above those of a method in VASP, whose static constant erred by about 25% against measured oxides. That one was 1.6 to 1.8 times too high for five of nine films with much La or Zr, and only 0.4 to 0.6 of the four highest measured constants, those of Nb₂O₅, SrTa₂O₆, LaLuO₃ and a bismuth borate.", "electronic_dielectric_constant": 3.46, "static_dielectric_constant": 14.6, "mean_born_charges_e": {"Hf": 4.78, "O": -2.19, "Si": 3.79, "Ta": 5.66}}, "run_times": ["r²SCAN+rVV10 relaxation, perturbation theory with a field and Allen–Feldman sums in our DFT code (103 atoms): 727 s on 16 vCPUs (AMD EPYC)."]}